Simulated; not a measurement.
{"formula": "Ba3MgSb2O9", "space_group": "P6_3/mmc", "property": "relaxed structure and ground state", "method": {"name": "r²SCAN+D3", "program": "dft", "in_general": "The crystal is relaxed with density functional theory in a plane-wave PAW code, using r²SCAN+D3, with spin. That is r²SCAN, a meta-GGA functional, with the D3(BJ) correction for dispersion forces. DFT starts from a learned potential's guess (PET-MAD or PET-OMat) where that lies near the starting structure, and from the starting structure too where the guess goes far. A few collinear magnetic orders are tried wherever a moment survives, and the relaxation keeps the starting symmetry unless such an order lowers it. All this is at 0 K, for perfectly ordered crystals, without zero-point energy, spin–orbit coupling or a Hubbard U. D3 adds an attraction between pairs of atoms, whose strength goes by their elements and their numbers of neighbours. It is used with Becke–Johnson damping and without its three-body term. D4 has one, but its pair terms differ too, since they depend on charges and have other fitted numbers. In the binding between layers, chains or molecules, that difference outweighed the triples in about half of 38 crystals that we compared. For some elements the pairs' strength can change abruptly with the number of neighbours, which put steps of up to 75 meV per atom in the energies of their measured crystals as we scaled the cells. Such steps turned up with Cr, Mn, Fe, Co, Ni, Ge, Mo, Tc, Ru, Pd, In, Sn, W, Re, Tl and Pb, though seldom with some of them."}, "structure": {"cell": {"a": 5.834, "c": 14.404}, "sites": [["Ba", "2b", 0, 0, 0.25], ["Ba", "4f", "1/3", "2/3", 0.0892], ["Mg", "2a", 0, 0, 0], ["Sb", "4f", "1/3", "2/3", 0.651], ["O", "6h", 0.5178, 0.0356, 0.25], ["O", "12k", 0.1688, 0.3376, 0.5836]], "relaxed_in": "r²SCAN+D3", "starting_structure": "a measured one from the Crystallography Open Database", "before_relaxation": {"space_group": "P6_3/mmc", "cell": {"a": 5.844, "c": 14.409}, "sites": [["Ba", "2b", 0, 0, 0.25], ["Ba", "4f", "1/3", "2/3", 0.0911], ["Mg", "2a", 0, 0, 0], ["Sb", "4f", "1/3", "2/3", 0.6507], ["O", "6h", 0.5192, 0.0384, 0.25], ["O", "12k", 0.1695, 0.339, 0.5839]]}}, "values": {"volume_Å3_per_atom": 14.15, "density_g_per_cm3": 6.44, "formation_energy_eV_per_atom": -2.593, "band_gap_eV": 3.89, "least_direct_gap_eV": 3.89, "magnetic_order": "none"}, "measured": ["Measured at an unlisted temperature: a = 5.844 Å and c = 14.409 Å (Lufaso et al., Chemistry of Materials, 2005; COD 4000604). The relaxed volume is 0.4% smaller. In the measured cell, the relaxed fractional coordinates put every atom within 0.03 Å of its measured place."], "notes_on_the_results": {"notes": ["Relaxed Ba₃MgSb₂O₉: space group P6_3/mmc, 30 atoms in the primitive cell, 14.15 Å³ per atom, 6.44 g/cm³", "Neighbours: Ba1 has 12 O (6 at 2.92 and 6 at 2.94 Å) [BaO₁₂ anticuboctahedron]. Ba2 has 12 O (6 at 2.92, 3 at 2.97 and 3 at 2.99 Å) [BaO₁₂ cuboctahedron]. Mg has 6 O at 2.09 Å [MgO₆ octahedron]. Sb has 6 O (3 at 1.93 and 3 at 2.07 Å) [SbO₆ octahedron, angles 78 to 97°]. O1 has 2 Sb at 2.07 Å (87° apart) and 4 Ba (2 at 2.92 and 2 at 2.97 Å). O2 has 1 Sb at 1.93 Å, 1 Mg at 2.09 Å and 4 Ba (2 at 2.92, 1 at 2.94 and 1 at 2.99 Å). The shortest Sb–Sb distance is 2.85 Å, Ba–Sb 3.46 Å and Ba–Mg 3.60 Å.", "Formation energy: −2.593 eV per atom, from bcc Ba (space group Im-3m), hcp Mg (space group P6_3/mmc), rhombohedral Sb (space group R-3m) and O₂ molecules.", "Magnetism: no moments survive from a start with parallel spins.", "Band gap (r²SCAN+D3): 3.89 eV, direct, at Γ."]}, "run_times": {"this_calculation": ["r²SCAN+D3 single point (30 atoms, 32 k-points, spin-polarised): 25 s on 4 vCPUs (AMD EPYC).", "r²SCAN+D3 single point (30 atoms, 147 k-points): 6 s on 16 vCPUs (AMD EPYC).", "r²SCAN+D3 relaxation (30 atoms, 32 k-points, 7 steps): 9 s on 16 vCPUs (AMD EPYC).", "r²SCAN+D3 single point with band energies (30 atoms, 32 k-points, bands at 40 k-points): 23 s on 16 vCPUs (Intel Xeon).", "r²SCAN+D3 single point with band energies (30 atoms, 32 k-points, bands at 3 k-points): 20 s on 4 vCPUs (Intel Xeon).", "s-dftd3, D3 dispersion energies at several volumes (30 atoms): 1 s on 4 vCPUs (Intel Xeon).", "Together these used 13 vCPU-minutes."]}}